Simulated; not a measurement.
{"formula": "LiCuVO4", "space_group": "Imma", "property": "surface energy and band edges", "of": {"face": "(1 2 1)", "termination": "O, with half a plane of Li at 0.49 Å and 3 O at 1.09 Å beneath it as cut"}, "method": {"name": "r²SCAN on a slab, with HSE06 for the band edges that are marked so", "program": "dft", "known_error": "Magnets with a gap are untested, and on ten faces of other crystals ionisation energies were on average 0.8 eV too low in r²SCAN and 0.4 eV off in HSE06, and up to 1.7 and 1.1 too low."}, "notes": ["The slab was started in the crystal's magnetic order, and no other was tried at the face.", "The band edges are the crystal's own, and leave out the face's states in the gap.", "The moments are sizes, for each element's outermost atoms, however deep those lie. Each is within a sphere whose radius is about 0.4 of its atom's shortest bond, so a change in that bond at the face changes the value by that alone.", "The cut isn't flat, but goes round some atoms.", "The cut breaks 15.6 Li–O (2.08 to 2.20 Å) and 10.4 Cu–O (1.96 to 2.39 Å) bonds per nm², for the two new faces together.", "The slab's atoms weren't shaken in DFT, so any distortion that orders the orbitals at the face may have been missed. In our tests with a U on six faces whose ions have a choice of orbitals, shaking lowered two surface energies, by 12 and 23%.", "The slab is bare and stoichiometric. A learned potential (PET-OMat) chose its cut and starting positions, from which r²SCAN relaxed it, with its middle held. A reconstruction may have been missed.", "The remaining notes are on the crystal's structure and ground state.", "r²SCAN can choose the wrong magnetic order, or give one to a crystal that really has none."], "caution": "The crystal's structure or ground state is in some doubt; see the notes after the results.", "values": {"surface_energy_J_per_m2": 0.85, "ionisation_energy_eV": 6.59, "electron_affinity_eV": 5.51, "ionisation_energy_hse06_eV": 7.82, "electron_affinity_hse06_eV": 4.5, "gap_at_face_eV": 0.67, "empty_surface_states_below_conduction_bottom_eV": 0.42, "tensile_surface_stress_averaged_over_directions_N_per_m": 2.2, "outer_atoms_move_out_from_slab_middle_A": {"O": 0.1}, "moment_within_spheres_of_topmost_atoms_μB": {"Cu": 0.62}, "their_moment_within_spheres_in_the_crystal_μB": {"Cu": 0.67}}, "structure": {"cell": {"a": 5.638, "b": 5.739, "c": 8.764}, "sites": [["Li", "4c", 0.25, 0.25, 0.25], ["Cu", "4a", 0, 0, 0], ["V", "4e", 0, 0.25, 0.6164], ["O", "8h", 0, 0.0137, 0.7269], ["O", "8i", 0.2366, 0.25, -0.001]], "relaxed_in": "r²SCAN", "starting_structure": "a measured one from the Crystallography Open Database", "slab": {"atoms": 224, "thickness_A": 19.6, "surface_cell": {"a": 9.95, "b": 11.9, "gamma": 77.4}}}, "ground_state": {"method": "r²SCAN", "program": "dft", "energy_above_hull_meV_per_atom": 5, "magnetic_order": "antiferromagnetic"}, "notes_on_the_results": {"notes": ["The remaining notes are on the crystal's structure and ground state.", "Learned potentials relaxed some other structures of this formula and put them higher, and DFT didn't calculate them, so one may still be lower.", "Without a U, the gap in r²SCAN of a compound with moments on an open d shell can be several times too narrow."]}, "run_times": {"this_property": ["The learned potential PET-OMat, first guess at the structure, which DFT may not use (28 atoms): 11 s on 4 vCPUs (Intel Xeon).", "The learned potential PET-OMat, screening and relaxations of candidate slabs, 7 runs: from 8 s (at most 96 atoms) to 8.1 min (at most 200 atoms, 6 faces) on 16 vCPUs, summing to 26 min.", "r²SCAN relaxation in a fixed cell, 6 runs (spin-polarised, cell with vacuum): from 84 s (84 atoms, 6 k-points, 6 steps) to 18 min (252 atoms, 4 k-points, 6 steps) on 16 vCPUs, summing to 51 min.", "r²SCAN single point (84 atoms, 8 k-points, spin-polarised, cell with vacuum): 5 s on one H100 GPU.", "r²SCAN single point, 2 runs (28 atoms, spin-polarised): 89 s (48 k-points) and 2.9 min (126 k-points) on 4 vCPUs (Intel Xeon).", "r²SCAN single point, 12 runs (spin-polarised): from 9 s (28 atoms, 40 k-points) to 32 min (224 atoms, 9 k-points, cell with vacuum) on 16 vCPUs, summing to 78 min.", "r²SCAN single point (252 atoms, 9 k-points, spin-polarised, cell with vacuum): 16 min on 32 vCPUs (Intel Xeon).", "r²SCAN single point with band energies, 2 runs (spin-polarised, cell with vacuum): 11 min (140 atoms, 8 k-points, bands at 22 k-points) and 42 min (224 atoms, 9 k-points, bands at 14 k-points) on 16 vCPUs (Intel Xeon).", "r²SCAN single point with band energies (28 atoms, 24 k-points, bands at 1 k-point, spin-polarised): 52 s on 4 vCPUs (Intel Xeon).", "r²SCAN single point with band energies (252 atoms, 9 k-points, bands at 14 k-points, spin-polarised, cell with vacuum): 23 min on 32 vCPUs (Intel Xeon).", "HSE06 single point with band energies (28 atoms, 24 k-points, bands at 1 k-point, spin-polarised): 62 s on 16 vCPUs (Intel Xeon).", "HSE06 single point, 2 runs (spin-polarised, cell with vacuum): 5.5 min (84 atoms, 6 k-points) and 39 min (140 atoms, 4 k-points) on 16 vCPUs.", "HSE06 single point, out of memory (168 atoms, 4 k-points, spin-polarised, cell with vacuum): 2.1 min on 16 vCPUs (Intel Xeon).", "Together these used 90 vCPU-hours and 5 s of an H100.", "These runs were for 4 cuts of its faces together."]}}